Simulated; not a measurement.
{"formula": "FePt2Au", "space_group": "R-3m", "property": "magnetic ground state among collinear orders", "method": {"name": "r²SCAN", "program": "dft", "known_error": "On metals of V to Ni other than oxides and halides in our tests, it told rightly whether a magnet has a net moment or is an antiferromagnet in 82 of 96, made strong magnets' net moments 14% too large on average, and gave moments to 13 of 22 that have no magnetic order. Its competing phases and elements may have used any of our builds. Put on one zero, their energies agreed within 0.13 meV per atom in nine of ten, but about one magnetic run in fifty ended in another state."}, "notes": ["The moments are spins alone, and a site's is that within a sphere whose radius is about 0.4 of its atom's shortest bond.", "The values with spin–orbit coupling rest on a further run, with no atom moved and the spins started along c. All the others leave it out.", "r²SCAN puts the magnetic metals Cr, Fe and Co too low in energy beside many of their compounds, so one that has been made can seem unstable, most of all where that element is among its competing phases.", "Plain r²SCAN's moments in the antiferromagnetic metals that we tested were about right where the measured ones are large, but 1 to 2 μB too high where those are about 2 μB or less. Plain r²SCAN also gives moments, small or large, to many metals that have no magnetic order."], "caution": "Some of these results are doubtful; see the notes after them.", "values": {"magnetic_order": "antiferromagnetic", "kind_of_order_is_decided_in_this_method": false, "net_moment_μB_per_formula_unit": 0.0, "site_moments_μB": {"Fe": [3.3, -3.3], "Pt": [0.33, -0.33]}, "with_spin_orbit": {"sizes_of_spin_moments_μB": {"Fe": 3.29, "Pt": 0.31}}, "without_it_on_the_same_k_points": {"sizes_of_spin_moments_μB": {"Fe": 3.3, "Pt": 0.33}}, "list_of_orders": [{"order": "the ground state's order (spins opposed in none of the Fe–Fe pairs at 2.79 Å and all at 9.22 Å)", "energy_meV_per_magnetic_atom": -8.7}, {"order": "spins opposed in none of the Fe–Fe pairs at 2.79 Å and half at 9.22 Å", "energy_meV_per_magnetic_atom": -3.6}, {"order": "parallel spins", "energy_meV_per_magnetic_atom": 0}, {"order": "spins opposed in 1/3 of the Fe–Fe pairs at 2.79 Å and 5/6 at 9.22 Å", "energy_meV_per_magnetic_atom": 113}]}, "structure": {"cell": {"a": 2.783, "c": 27.306}, "sites": [["Fe", "3a", 0, 0, 0], ["Pt", "6c", 0, 0, 0.2577], ["Au", "3b", 0, 0, 0.5]], "relaxed_in": "r²SCAN", "starting_structure": "a calculated one from the Alexandria database"}, "ground_state": {"method": "r²SCAN", "program": "dft", "energy_above_hull_meV_per_atom": 79}, "notes_on_the_results": {"notes": ["By their coarse meshes of k-points, the list's energies can be several meV off.", "The magnetic order is undecided, since the lowest states are too close to rank with confidence. One of them has a net moment of 3.9 μB per formula unit, and the values are for another. Spins are parallel out to 8.35 Å, and opposed in all of the Fe–Fe pairs at 9.24 Å and in half at 9.65 Å. The spins form alternating (001) layers, 9.1 Å apart.", "This is the lowest state found from nine collinear starts. The list's distances and energies, per Fe, are from rougher runs with fewer k-points, on the structure relaxed from parallel spins. With the two compared states relaxed and with the full k-points, this state lies 1.4 meV per Fe below parallel spins. The list leaves out further states, from +206 up."]}}